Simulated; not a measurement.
{"formula": "Au2InBi2", "space_group": "P6_3/mmc", "property": "relaxed structure and formation energy", "method": {"name": "r²SCAN+rVV10", "program": "dft"}, "notes": ["A learned potential took the relaxation's first steps, and DFT finished it. No distortion of lower symmetry was looked for, except any that an order of spins or orbitals brings, so the crystal may be unstable against one.", "The hull is built from a list of measured and predicted phases of these elements, in the same method. Most of those were relaxed by a learned potential and then loosely by DFT, which in a few left the potential's cell as it was.", "In our tests the cohesive energies of 22 transition metals missed by 0.4 eV per atom on average, and a compound carries its elements' errors in proportion.", "Without spin–orbit coupling, which lowers free atoms of Tl, Pb, Bi and Po, the cohesive energy is too high.", "The states at the Fermi level are averaged over about 0.1 eV.", "The formation energy is relative to fcc Au, fcc In and rhombohedral Bi.", "Our list of phases has no other structure of this formula, so none was compared."], "values": {"formation_energy_eV_per_atom": -0.02, "energy_above_hull_meV_per_atom": 92, "cohesive_energy_eV_per_atom": 3.09, "band_gap_eV": 0.0, "states_at_fermi_level_per_eV_per_atom": 0.37, "unenhanced_sommerfeld_coefficient_mJ_per_K2_per_mol_of_atoms": 0.86, "density_g_per_cm3": 11.93, "volume_Å3_per_atom": 25.81, "magnetic_order": "none", "formation_energy_with_spin_orbit_eV_per_atom": 0.002, "band_gap_with_spin_orbit_eV": 0.0, "states_at_fermi_level_with_spin_orbit_per_eV_per_atom": 0.45, "dimensions_of_bonding": 3, "is_polar": false, "nearest_neighbours_Å": {"Au–Au": 2.72, "Au–Bi": 2.89, "Au–In": 3.04}, "neighbours": {"Au": "1 Au at 2.72 Å, 4 Bi (3 at 2.89 and 1 at 3.03 Å) and 3 In at 3.04 Å", "In": "6 Au at 3.04 Å and 6 Bi at 3.58 Å", "Bi": "4 Au (3 at 2.89 and 1 at 3.03 Å), 3 Bi at 3.42 Å and 3 In at 3.58 Å"}, "lowest_mixture_of_other_formulas": [{"formula": "Au2InBi", "space_group": "Pmmn", "share_of_atoms": 0.8, "formation_energy_eV_per_atom": -0.14, "structure_is_by_analogy": true}, {"formula": "Bi", "share_of_atoms": 0.2}], "energy_above_that_mixture_meV_per_atom": 92}, "structure": {"cell": {"a": 4.713, "c": 13.415}, "sites": [["Au", "4f", "1/3", "2/3", 0.1486], ["In", "2b", 0, 0, 0.25], ["Bi", "4f", "1/3", "2/3", 0.577]], "relaxed_in": "r²SCAN+rVV10", "before_relaxation": {"source": "a calculated one, made by putting other elements into a structure from the Materials Project or the Crystallography Open Database and relaxing it with the learned potential PET-OMat", "space_group": "P6_3/mmc", "cell": {"a": 4.832, "c": 13.43}, "sites": [["Au", "4f", "1/3", "2/3", 0.1485], ["In", "2b", 0, 0, 0.25], ["Bi", "4f", "1/3", "2/3", 0.5725]]}}, "notes_on_the_results": {"notes": ["The values with spin–orbit coupling rest on a further run, with no atom moved. All the others leave it out. In our tests on four compounds of Pb, formation energies lay 0.12 eV per atom below measured enthalpies on average without the coupling, and 0.03 below with it. The coupling's change in the states at the Fermi level is only rough, above all near a band's edge, since its tetrahedra aren't corrected for the bands' curvature.", "No lower state came from starting with parallel spins."], "on_the_method": {"known_error": "On compounds with a large volume per atom in our tests, it missed measured formation enthalpies by 0.06 eV per atom and volumes by 1.7% on average. Its competing phases and elements may have used any of our builds. Put on one zero, their energies agreed within 0.13 meV per atom in nine of ten, but about one magnetic run in fifty ended in another state."}}, "run_times": {"relaxation_and_ground_state": ["The learned potential PET-MAD, first guess at the structure, which DFT may not use (10 atoms): 16 s on 4 vCPUs (AMD EPYC).", "r²SCAN+rVV10 single point, 5 runs (10 atoms): from 9 s (192 k-points, light settings) to 19 s (484 k-points) on 4 vCPUs (AMD EPYC), summing to 68 s.", "r²SCAN+rVV10 relaxation (10 atoms, 192 k-points, 7 steps): 11 s on 16 vCPUs (AMD EPYC).", "r²SCAN+rVV10 single point with band energies (10 atoms, 243 k-points, bands at 90 k-points): 12 s on 16 vCPUs (AMD EPYC).", "r²SCAN+rVV10 single point with density of states (10 atoms, 108 k-points, 864-point k-mesh for the density of states): 8 s on 16 vCPUs (AMD EPYC).", "r²SCAN+rVV10+SOC single point with density of states (10 atoms, 108 k-points, 864-point k-mesh for the density of states): 23 s on 16 vCPUs (AMD EPYC).", "Together these used 20 vCPU-minutes."]}}